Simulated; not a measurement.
{"formula": "AgRhS2", "space_group": "R3m", "property": "lattice thermal conductivity", "of": {"temperature_K": 300}, "method": {"name": "harmonic phonons by finite displacements in r²SCAN", "program": "Our DFT code for the forces and phonopy 4.13 for the interpolation, with our own scripts for the force constants and sums", "known_error": "In our tests of r²SCAN, 11 of 136 crystals with a measured structure had an imaginary mode, and in 7 crystals whose lowest mode was at 20i to 73i cm⁻¹, VASP's lay within 9 cm⁻¹ of it."}, "notes": ["Wavevectors q are in the reciprocal axes of the conventional cell.", "The remaining notes are on the crystal's structure and ground state.", "r²SCAN puts Cu's and Ag's filled d levels too high, so such a compound's gap is typically 0.6 to 1.1 eV too narrow, and can close."], "caution": "Some of these results are doubtful; see the notes after them.", "values": {"conductivity_W_per_m_K": null}, "structure": {"cell": {"a": 3.545, "c": 20.016}, "sites": [["Ag", "3a", 0, 0, 0], ["Rh", "3a", 0, 0, 0.1541], ["S", "3a", 0, 0, 0.4235], ["S", "3a", 0, 0, 0.8793]], "relaxed_in": "r²SCAN", "starting_structure": "a calculated one from the Alexandria database"}, "ground_state": {"method": "r²SCAN", "program": "our DFT code", "energy_above_hull_meV_per_atom": 38, "magnetic_order": "none"}, "notes_on_the_results": {"notes": ["No conductivity was calculated, since the Boltzmann equation needs every phonon to be real.", "There are imaginary modes at 4 of the 8 wavevectors that were calculated. The lowest calculated mode is 27i cm⁻¹ at q = (1/4, 1/4, 3/2). It has 99% of its kinetic energy on Ag, and moves the atoms mostly perpendicular to c. Ag moves furthest. So the crystal would distort at 0 K, unless zero-point motion prevents it. Heat can make such a structure stable, which harmonic phonons can't show.", "The remaining notes are on the crystal's structure and ground state.", "The crystal lies 38 meV per atom above another structure of this formula, one from OQMD in space group P2_1/m."]}, "run_times": {"this_property": ["Our DFT code, r²SCAN single point, 9 runs (4 atoms, 800 k-points): 15 to 32 s each on 4 vCPUs (Intel Xeon), summing to 4.3 min.", "Our DFT code, r²SCAN single point, 48 runs: from 14 s (8 atoms, 400 k-points) to 80 s (16 atoms, 200 k-points) on 16 vCPUs (Intel Xeon), summing to 26 min.", "Our DFT code, r²SCAN DFPT permittivity and Born charges with their ground state (4 atoms, 432 k-points, 1,372-point k-mesh for the density and further k-points of its own for the field's response): 85 s on 4 vCPUs (Intel Xeon).", "phonopy, phonon spectrum and thermal properties from given force constants (4 atoms): 2 s on 4 vCPUs (AMD EPYC).", "phonopy, phonon density of states from given force constants (4 atoms): 1 s on 4 vCPUs (AMD EPYC).", "Together these used 7.3 vCPU-hours."]}}